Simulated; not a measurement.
{"formula": "In2GaTe4", "space_group": "I-42m", "property": "orbital make-up of the electronic states", "method": {"name": "r²SCAN+rVV10, with Löwdin's projections of the states", "program": "our DFT code", "known_error": "In our tests on 61 crystals, our DFT code and VASP agreed within 0.05 eV on a centre and 1 point on a share nine times in ten, but another choice of orbitals often changes a share by 10 to 60% of itself, and typically moves a centre by 0.1 eV, or by 0.3 for an early metal's d and 0.7 for a metal's p."}, "notes": ["Our DFT code projects the states on free atoms' orbitals, made orthogonal by Löwdin's method, and our own script averages over energy, so counts and shares are approximate.", "A shell's centre is the mean energy of the middle 80% of its filled states, over all its element's atoms, and its marks are the means around their 10% and 90% points. Its count includes its share of the bonds, so a formally empty shell has one too.", "Energies are from the Fermi level, and states are counted down to −17 eV. A shell may have gaps between its marks, so its centre is a mean and needn't be a level. Weight in a distant band can pull a mark far out, and the centre too.", "Densities of states are of both spins, and are converged to about 5%, except beside narrow peaks and in dips. Those at the Fermi level are averaged over about 0.1 eV, so beside a steep edge they take in its tail.", "The rest of the states lies in shells that aren't named, such as most elements' outer s, or in no orbital, as between the atoms.", "These states are calculated without spin–orbit coupling, which would split In 5p and Te 5p."], "structure": {"cell": {"a": 6.957, "c": 10}, "sites": [["In", "4d", 0, 0.5, 0.25], ["Ga", "2a", 0, 0, 0], ["Te", "8i", 0.2481, 0.2481, 0.0997]], "relaxed_in": "r²SCAN+rVV10", "starting_structure": "a calculated one from the Alexandria database"}, "values": {"filled_shells": {"In 5s": {"electrons_per_atom": 1.3, "centre_eV": -6.08, "lower_mark_eV": -10.3, "upper_mark_eV": -1.4}, "In 5p": {"electrons_per_atom": 1.6, "centre_eV": null, "lower_mark_eV": null, "upper_mark_eV": -2.1}, "Ga 4s": {"electrons_per_atom": 1.2, "centre_eV": -8.03, "lower_mark_eV": -12.9, "upper_mark_eV": -5.5}, "Ga 4p": {"electrons_per_atom": 1.9, "centre_eV": null, "lower_mark_eV": null, "upper_mark_eV": -2.5}, "Te 5s": {"electrons_per_atom": 1.7, "centre_eV": -11.99, "lower_mark_eV": -13.0, "upper_mark_eV": -7.7}, "Te 5p": {"electrons_per_atom": 4.2, "centre_eV": -3.49, "lower_mark_eV": -6.4, "upper_mark_eV": -2.0}}, "states_at_the_fermi_level_per_eV_per_atom": 0.34, "mean_states_per_eV_per_atom_in_ranges_from_the_fermi_level": {"−1.5 to 0 eV": 0.095, "−0.3 to 0 eV": 0.27, "0 to 0.3 eV": 0.34, "0 to 1.5 eV": 0.47}, "shares_at_the_fermi_level_percent": {"Te 5p": 42, "In 5s": 31, "In 5p": 14, "Te 5s": 5, "Ga 4p": 2, "Ga 4s": 1, "the rest": 4}, "states_at_the_fermi_level_per_eV_per_atom_of_its_element": {"In 5s": 0.37, "In 5p": 0.17, "Ga 4s": 0.034, "Ga 4p": 0.048, "Te 5s": 0.032, "Te 5p": 0.25}}, "ground_state": {"method": "r²SCAN+rVV10", "program": "our DFT code", "energy_above_hull_meV_per_atom": 100, "magnetic_order": "none"}, "notes_on_the_results": {"notes": ["Part of In 5p lies far down, among the s bands, which pull its lower mark down to −12.3 eV, and can pull its centre too, which comes out at −5.20 eV, so neither is given as a value.", "Part of Ga 4p lies far down, among the s bands, which pull its lower mark down to −12.2 eV, and can pull its centre too, which comes out at −5.75 eV, so neither is given as a value.", "Within 1.5 eV of the Fermi level the density of states, per eV and atom and averaged over about 0.1 eV, is highest (0.96) at +0.90 eV. It stays above half of that from +0.68 to +1.18 eV. Unaveraged, it is under 0.002, as in a gap or a very light band, from about −1.72 to −1.17 eV."]}, "run_times": {"this_property": ["Our DFT code, r²SCAN+rVV10 single point with density of states (7 atoms, 7×7×7 k-mesh, 13×13×13 k-mesh for the density of states): 33 s on 16 vCPUs (AMD EPYC)."]}}